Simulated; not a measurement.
{"formula": "Rb2Mn3Br8", "space_group": "R-3m", "property": "band gap", "method": {"name": "HSE06, without phonons or spin–orbit coupling", "program": "dft", "known_error": "We have no test on such salts of divalent manganese, and in our tests on ten ionic halides without moments, to which it gave 4 to 6 eV, HSE06 was 1.1 to 2.6 eV narrower than the measured band gap."}, "notes": ["Excitations within a partly filled d shell can absorb light far below this gap.", "The remaining notes are on the crystal's structure and ground state.", "r²SCAN+U+rVV10 can choose the wrong magnetic order, or give one to a crystal that really has none."], "caution": "The crystal's structure or ground state is in some doubt; see the notes after the results.", "structure": {"cell": {"a": 7.922, "c": 23.536}, "sites": [["Rb", "6c", 0, 0, 0.3379], ["Mn", "9d", 0.5, 0, 0.5], ["Br", "6c", 0, 0, 0.1005], ["Br", "18h", 0.1604, 0.8396, 0.2291]], "relaxed_in": "r²SCAN+U+rVV10 (U = 1.7 eV on Mn)", "starting_structure": "a calculated one, made by putting other elements into a structure from the Materials Project or the Crystallography Open Database and relaxing it with the learned potential PET-OMat"}, "values": {"band_gap_eV": 4.21, "gap_type": "direct", "valence_top_at": "Γ", "conduction_bottom_at": "Γ", "least_direct_gap_eV": 4.21, "sizes_of_the_largest_moments_within_atomic_spheres_μB": {"Mn": 4.57}}, "ground_state": {"method": "r²SCAN+U+rVV10", "program": "dft", "energy_above_hull_meV_per_atom": 46, "band_gap_eV": 3.5, "magnetic_order": "ferromagnetic", "kind_of_order_is_decided_in_this_method": false}, "notes_on_the_results": {"notes": ["Both edges belong to the majority spin.", "The remaining notes are on the crystal's structure and ground state.", "The magnetic order is undecided, since the lowest states are too close to rank with confidence.", "The gap depends on the order: in r²SCAN+U+rVV10 and on the same k-points, another state, with opposed spins and no net moment, has a gap that is 0.17 eV wider."]}, "run_times": {"this_property": ["HSE06 single point with band energies (13 atoms, 16 k-points, bands at 2 k-points, spin-polarised): 37 s on 16 vCPUs (Intel Xeon)."]}}